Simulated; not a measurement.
{"material": "LaLuO₃/La₀.₅Bi₀.₅ScO₃ on BaSnO₃(001)", "family": "junctions of perovskite oxides", "design": {"substrate": "BaSnO3", "face": "001", "first": "LaLuO3", "second": "La0.5Bi0.5ScO3"}, "junction": "LaLuO₃/La₀.₅Bi₀.₅ScO₃ on BaSnO₃(001)", "structure": "perovskite", "substrate": "BaSnO₃", "face": "(001)", "method": {"program": "dft", "version": "0.2.0 for most permittivities and relaxations of superlattices", "settings": "PAW at 520 eV. Each layer is relaxed in r²SCAN as a strained bulk crystal. Its band edges are those of a dielectric-dependent hybrid, which is PBE0 with its share of exact exchange set once to the inverse of the layer's electronic permittivity in r²SCAN. r²SCAN adds the shifts from a finer k-mesh and from spin–orbit coupling. The potentials at the atoms of an r²SCAN superlattice line up the two layers, whose middles are held while the interfaces relax, and the barriers are the mean of its two interfaces'."}, "check_against_measurements": {"summary": "The barrier for holes was compared with five measured junctions (Schafranek et al., 2011; Treske et al., 2015; Baniecki et al., 2017; Kim et al., 2019; Hoffmann et al., 2026), which are too few for a verdict. Two of the five are photoemission values that their authors think 0.3 and 0.4 eV too small, and two more junctions were left out since laboratories disagree. Its mean error was 0.58 eV in a value, more than the measured values' mean size of 0.34 eV, and 0.43 eV in a change between two junctions, which beats predicting no change (0.73 eV) only through one of the five. Two barriers calculated as 1.1 eV were measured as 0.16 and 0.30 eV, and one calculated as −0.54 eV as 0.15 eV. HSE06, which hadn't been chosen beforehand, did better on the same five, with 0.37 eV in a value and 0.16 eV in a change. The barrier for electrons did worse than predicting no change, with a mean error of 1.2 eV on six junctions, whose values were derived from valence offsets and gaps, or from tunnelling fits that their authors call underestimates (Kim et al., 2017 and 2019; Cho et al., 2021). Alloys and the gaps are unchecked.", "properties": {"barrier for holes": {"bar": "missed, with too few cases, an error in a change of 0.43 eV, against a bar of 0.35 and 0.73 for predicting no change, and an error in a value of 0.58 eV, against a bar of 0.17", "least_change_taken_as_resolved": "0.75 eV"}}, "failed": {"barrier for electrons": "an error in a change of 0.83 eV, against a bar of 0.13 and 0.27 for predicting no change"}}, "warnings": "An alloy is one small ordered cell, the interfaces are undoped, and the atoms don't vibrate. Whether a layer could be grown, or would relax its strain, separate or take another structure, is untested. Each bulk layer keeps a centre of inversion, so a ferroelectric is calculated unpolarised. The superlattice's free planes can polarise. In five junctions with a titanate, barring their moves in the plane changed the r²SCAN line-up by up to 0.05 eV. Relaxed in the DFT code's r²SCAN, eleven alloys' lattice constants lay from 0.1% below to 0.8% above the interpolated ones, so an alloy's strains can be out by that much. Two B cations in equal amounts are in rock-salt order, whose gap may be far from a random alloy's. The layers share an AO plane at one interface and a BO₂ plane at the other, and the barriers are the mean of the two. Those planes leave no charge even where the cations' valences differ, so any electron gas is left out.", "definitions": "The barrier for electrons is the second layer's conduction edge less the first's, and that for holes is the first's valence edge less the second's. Of the four methods, the last is the result, and the only one that the check against measurements speaks of. The substrate only sets the lattice in the plane. Strain is positive under tension, against a lattice that in an alloy is interpolated linearly between calculated ones.", "barriers_from_the_first_layer_into_the_second_eV": {"r²SCAN": {"electrons": -1.353, "holes": 0.242}, "HSE06": {"electrons": -1.769, "holes": -0.312}, "dielectric-dependent hybrid": {"electrons": -1.869, "holes": -0.474}, "that hybrid with spin–orbit coupling": {"electrons": -2.493, "holes": -0.258}}, "calculated_alignment": "straddling (type I)", "layers": [{"material": "LaLuO₃", "is_an_ordered_model_of_an_alloy": false, "strains_along_the_cell_vectors_in_the_plane_percent": [-1.23, -1.23], "principal_strains_in_the_plane_percent": [-1.23, -1.23], "strain_along_the_growth_percent": 1.19, "mean_bonds_A": {"Lu–O": 2.201}, "warning": "The spin–orbit shift of a valence edge with Lu 4f in it is r²SCAN's, and is too large. In LaLuO₃ the DFT code gives 0.21 eV in r²SCAN, and 0.04 eV in the hybrid itself.", "mean_B_O_B_angles_degrees": {"in the plane": 142.5, "across the plane": 141.6}, "electronic_permittivity_r2scan": 4.37, "share_of_exact_exchange": 0.229, "orbitals_of_the_edges_r2scan": {"valence": {"O 2p": 0.665, "Lu 5p": 0.006, "Lu 4f": 0.29, "La 5p": 0.005, "La 5d": 0.025, "La 4f": 0.008}, "conduction": {"O 2p": 0.018, "Lu 5d": 0.311, "La 5d": 0.125, "La 4f": 0.546}}, "gap_eV": {"r²SCAN": 4.585, "HSE06": 6.299, "dielectric-dependent hybrid": 6.814, "that hybrid with spin–orbit coupling": 6.608}, "structure_before_relaxing_A": {"symbols": ["O", "O", "O", "O", "O", "O", "O", "O", "O", "O", "O", "O", "Lu", "Lu", "Lu", "Lu", "La", "La", "La", "La"], "cell": [[5.842, 0.0, 0.0], [0.0, 5.842, 0.0], [0.0, 0.0, 8.42756]], "positions": [[1.31445, 1.60655, -0.210691], [4.23545, 1.31445, 0.210691], [1.60655, 4.52755, -0.210691], [4.52755, 4.23545, 0.210691], [0.292097, 0.0, 2.10689], [2.628903, 2.921, 2.10689], [1.31445, 1.60655, 4.424471], [4.23545, 1.31445, 4.003089], [1.60655, 4.52755, 4.424471], [4.52755, 4.23545, 4.003089], [-0.292097, 0.0, 6.32067], [3.213097, 2.921, 6.32067], [0.0, 0.0, 0.0], [2.921, 2.921, 0.0], [0.0, 0.0, 4.21378], [2.921, 2.921, 4.21378], [2.921, 0.0, 2.10689], [0.0, 2.921, 2.10689], [2.921, 0.0, 6.32067], [0.0, 2.921, 6.32067]]}, "structure_after_relaxing_A": {"symbols": ["O", "O", "O", "O", "O", "O", "O", "O", "O", "O", "O", "O", "Lu", "Lu", "Lu", "Lu", "La", "La", "La", "La"], "cell": [[5.842, 0.0, 0.0], [0.0, 5.842, 0.0], [0.0, 0.0, 8.464541]], "positions": [[1.153194, 1.770396, 7.916285], [4.074194, 1.150604, 0.548256], [1.767806, 4.691396, 7.916285], [4.688806, 4.071604, 0.548256], [0.687268, 0.267936, 2.116135], [2.233732, 3.188936, 2.116135], [1.153194, 1.770396, 4.780526], [4.074194, 1.150604, 3.684014], [1.767806, 4.691396, 4.780526], [4.688806, 4.071604, 3.684014], [5.154732, -0.267936, 6.348405], [3.608268, 2.653064, 6.348405], [0.0, 0.0, -0.0], [2.921, 2.921, -0.0], [-0.0, 0.0, 4.23227], [2.921, 2.921, 4.23227], [3.003494, -0.259789, 2.116135], [-0.082494, 2.661211, 2.116135], [2.838506, 0.259789, 6.348405], [0.082494, 3.180789, 6.348405]]}}, {"material": "La₀.₅Bi₀.₅ScO₃", "is_an_ordered_model_of_an_alloy": true, "strains_along_the_cell_vectors_in_the_plane_percent": [2.22, 2.22], "principal_strains_in_the_plane_percent": [2.22, 2.22], "strain_along_the_growth_percent": -1.57, "mean_bonds_A": {"Sc–O": 2.136}, "mean_B_O_B_angles_degrees": {"in the plane": 146.5, "across the plane": 143.7}, "electronic_permittivity_r2scan": 5.32, "share_of_exact_exchange": 0.188, "orbitals_of_the_edges_r2scan": {"valence": {"O 2p": 0.817, "La 5d": 0.007, "La 4f": 0.009, "Bi 6s": 0.144, "Bi 6p": 0.015}, "conduction": {"O 2s": 0.051, "O 2p": 0.166, "Sc 3d": 0.214, "La 5d": 0.019, "La 4f": 0.03, "Bi 6p": 0.507}}, "gap_eV": {"r²SCAN": 3.474, "HSE06": 4.218, "dielectric-dependent hybrid": 4.471, "that hybrid with spin–orbit coupling": 3.858}, "structure_before_relaxing_A": {"symbols": ["O", "O", "O", "O", "O", "O", "O", "O", "O", "O", "O", "O", "Sc", "Sc", "Sc", "Sc", "La", "Bi", "La", "Bi"], "cell": [[5.842, 0.0, 0.0], [0.0, 5.842, 0.0], [0.0, 0.0, 7.97612]], "positions": [[1.31445, 1.60655, -0.199409], [4.23545, 1.31445, 0.199409], [1.60655, 4.52755, -0.199409], [4.52755, 4.23545, 0.199409], [0.292092, 0.0, 1.99403], [2.628908, 2.921, 1.99403], [1.31445, 1.60655, 4.187468], [4.23545, 1.31445, 3.788651], [1.60655, 4.52755, 4.187468], [4.52755, 4.23545, 3.788651], [-0.292092, 0.0, 5.98209], [3.213092, 2.921, 5.98209], [0.0, 0.0, 0.0], [2.921, 2.921, 0.0], [0.0, 0.0, 3.98806], [2.921, 2.921, 3.98806], [2.921, 0.0, 1.99403], [0.0, 2.921, 1.99403], [2.921, 0.0, 5.98209], [0.0, 2.921, 5.98209]]}, "structure_after_relaxing_A": {"symbols": ["O", "O", "O", "O", "O", "O", "O", "O", "O", "O", "O", "O", "Sc", "Sc", "Sc", "Sc", "La", "Bi", "La", "Bi"], "cell": [[5.842, 0.0, 0.0], [0.0, 5.842, 0.0], [0.0, 0.0, 7.955]], "positions": [[1.157662, 1.772072, 7.46725], [4.036855, 1.130941, 0.349092], [1.805145, 4.711059, 7.605908], [4.684338, 4.069928, 0.487751], [0.576789, 0.204099, 1.98875], [2.251685, 3.100073, 1.98875], [1.157662, 1.772072, 4.465251], [4.036855, 1.130941, 3.628408], [1.805145, 4.711059, 4.326592], [4.684338, 4.069928, 3.48975], [5.265211, -0.204099, 5.96625], [3.590315, 2.741927, 5.96625], [0.0, 0.0, 0.0], [2.921, 2.921, 0.0], [0.0, 0.0, 3.9775], [2.921, 2.921, 3.9775], [2.927516, -0.245075, 1.98875], [-0.065395, 2.747959, 1.98875], [2.914484, 0.245075, 5.96625], [0.065395, 3.094041, 5.96625]]}}], "superlattice": {"thicknesses_A": {"La₀.₅Bi₀.₅ScO₃": 21.9, "LaLuO₃": 27.5}, "atoms_held": [1, 3, 6, 8, 11, 14, 17, 20, 23, 26, 29, 31, 34, 36, 39, 42, 45, 48, 51, 53, 56, 59, 63, 66, 70, 73, 76, 79, 82, 85, 89, 92, 95, 98, 102, 105, 108, 111, 115, 118], "structure_before_relaxing_A": {"symbols": ["O", "O", "O", "O", "O", "O", "O", "O", "O", "O", "O", "O", "O", "O", "O", "O", "O", "O", "O", "O", "O", "O", "O", "O", "O", "O", "O", "O", "O", "O", "O", "O", "O", "Sc", "Sc", "Sc", "Sc", "Sc", "Sc", "Sc", "Sc", "Sc", "Sc", "Sc", "La", "La", "La", "Bi", "Bi", "Bi", "La", "La", "Bi", "Bi", "Bi", "O", "O", "O", "O", "O", "O", "O", "O", "O", "O", "O", "O", "O", "O", "O", "O", "O", "O", "O", "O", "O", "O", "O", "O", "O", "O", "O", "O", "O", "O", "O", "O", "O", "O", "O", "O", "O", "O", "O", "Lu", "Lu", "Lu", "Lu", "Lu", "Lu", "Lu", "Lu", "Lu", "Lu", "Lu", "Lu", "Lu", "La", "La", "La", "La", "La", "La", "La", "La", "La", "La", "La", "La", "La"], "cell": [[5.842, 0.0, 0.0], [0.0, 5.842, 0.0], [0.0, 0.0, 49.386008]], "positions": [[1.157662, 1.772072, 48.898258], [1.157662, 1.772072, 7.46725], [1.157662, 1.772072, 15.42225], [4.036855, 1.130941, 8.304092], [4.036855, 1.130941, 16.259092], [1.805145, 4.711059, 49.036916], [1.805145, 4.711059, 7.605908], [1.805145, 4.711059, 15.560908], [4.684338, 4.069928, 8.442751], [4.684338, 4.069928, 16.397751], [0.576789, 0.204099, 1.98875], [0.576789, 0.204099, 9.94375], [0.576789, 0.204099, 17.89875], [2.251685, 3.100073, 1.98875], [2.251685, 3.100073, 9.94375], [2.251685, 3.100073, 17.89875], [1.157662, 1.772072, 4.465251], [1.157662, 1.772072, 12.420251], [1.157662, 1.772072, 20.375251], [4.036855, 1.130941, 3.628408], [4.036855, 1.130941, 11.583408], [4.036855, 1.130941, 19.538408], [1.805145, 4.711059, 4.326592], [1.805145, 4.711059, 12.281592], [1.805145, 4.711059, 20.236592], [4.684338, 4.069928, 3.48975], [4.684338, 4.069928, 11.44475], [4.684338, 4.069928, 19.39975], [5.265211, 5.637901, 5.96625], [5.265211, 5.637901, 13.92125], [3.590315, 2.741927, 5.96625], [3.590315, 2.741927, 13.92125], [3.590315, 2.741927, 21.87625], [-0.0, -0.0, -0.0], [-0.0, -0.0, 7.955], [-0.0, -0.0, 15.91], [2.921, 2.921, 7.955], [2.921, 2.921, 15.91], [-0.0, -0.0, 3.9775], [-0.0, -0.0, 11.9325], [-0.0, -0.0, 19.8875], [2.921, 2.921, 3.9775], [2.921, 2.921, 11.9325], [2.921, 2.921, 19.8875], [2.927516, 5.596925, 1.98875], [2.927516, 5.596925, 9.94375], [2.927516, 5.596925, 17.89875], [5.776605, 2.747959, 1.98875], [5.776605, 2.747959, 9.94375], [5.776605, 2.747959, 17.89875], [2.914484, 0.245075, 5.96625], [2.914484, 0.245075, 13.92125], [0.065395, 3.094041, 5.96625], [0.065395, 3.094041, 13.92125], [0.065395, 3.094041, 21.87625], [1.153194, 1.770396, 23.44413], [1.153194, 1.770396, 31.908671], [1.153194, 1.770396, 40.373212], [4.074194, 1.150604, 24.540642], [4.074194, 1.150604, 33.005183], [4.074194, 1.150604, 41.469724], [4.074194, 1.150604, 0.548256], [1.767806, 4.691396, 23.44413], [1.767806, 4.691396, 31.908671], [1.767806, 4.691396, 40.373212], [4.688806, 4.071604, 24.540642], [4.688806, 4.071604, 33.005183], [4.688806, 4.071604, 41.469724], [4.688806, 4.071604, 0.548256], [0.687268, 0.267936, 26.108521], [0.687268, 0.267936, 34.573062], [0.687268, 0.267936, 43.037603], [2.233732, 3.188936, 26.108521], [2.233732, 3.188936, 34.573062], [2.233732, 3.188936, 43.037603], [1.153194, 1.770396, 28.772912], [1.153194, 1.770396, 37.237453], [1.153194, 1.770396, 45.701994], [4.074194, 1.150604, 27.6764], [4.074194, 1.150604, 36.140941], [4.074194, 1.150604, 44.605482], [1.767806, 4.691396, 28.772912], [1.767806, 4.691396, 37.237453], [1.767806, 4.691396, 45.701994], [4.688806, 4.071604, 27.6764], [4.688806, 4.071604, 36.140941], [4.688806, 4.071604, 44.605482], [5.154732, 5.574064, 21.87625], [5.154732, 5.574064, 30.340791], [5.154732, 5.574064, 38.805332], [5.154732, 5.574064, 47.269873], [3.608268, 2.653064, 30.340791], [3.608268, 2.653064, 38.805332], [3.608268, 2.653064, 47.269873], [-0.0, -0.0, 23.992386], [-0.0, -0.0, 32.456927], [-0.0, -0.0, 40.921468], [2.921, 2.921, 23.992386], [2.921, 2.921, 32.456927], [2.921, 2.921, 40.921468], [2.921, 2.921, 0.0], [-0.0, -0.0, 28.224656], [-0.0, -0.0, 36.689197], [-0.0, -0.0, 45.153738], [2.921, 2.921, 28.224656], [2.921, 2.921, 36.689197], [2.921, 2.921, 45.153738], [3.003494, 5.582211, 26.108521], [3.003494, 5.582211, 34.573062], [3.003494, 5.582211, 43.037603], [5.759506, 2.661211, 26.108521], [5.759506, 2.661211, 34.573062], [5.759506, 2.661211, 43.037603], [2.838506, 0.259789, 21.87625], [2.838506, 0.259789, 30.340791], [2.838506, 0.259789, 38.805332], [2.838506, 0.259789, 47.269873], [0.082494, 3.180789, 30.340791], [0.082494, 3.180789, 38.805332], [0.082494, 3.180789, 47.269873]]}, "structure_after_relaxing_A": {"symbols": ["O", "O", "O", "O", "O", "O", "O", "O", "O", "O", "O", "O", "O", "O", "O", "O", "O", "O", "O", "O", "O", "O", "O", "O", "O", "O", "O", "O", "O", "O", "O", "O", "O", "Sc", "Sc", "Sc", "Sc", "Sc", "Sc", "Sc", "Sc", "Sc", "Sc", "Sc", "La", "La", "La", "Bi", "Bi", "Bi", "La", "La", "Bi", "Bi", "Bi", "O", "O", "O", "O", "O", "O", "O", "O", "O", "O", "O", "O", "O", "O", "O", "O", "O", "O", "O", "O", "O", "O", "O", "O", "O", "O", "O", "O", "O", "O", "O", "O", "O", "O", "O", "O", "O", "O", "O", "Lu", "Lu", "Lu", "Lu", "Lu", "Lu", "Lu", "Lu", "Lu", "Lu", "Lu", "Lu", "Lu", "La", "La", "La", "La", "La", "La", "La", "La", "La", "La", "La", "La", "La"], "cell": [[5.842, 0.0, 0.0], [0.0, 5.842, 0.0], [0.0, 0.0, 49.386008]], "positions": [[1.166923, 1.676191, 48.818702], [1.157662, 1.772072, 7.46725], [1.159121, 1.770652, 15.424829], [4.036855, 1.130941, 8.304092], [4.049625, 1.136563, 16.262358], [1.727124, 4.678495, 48.868958], [1.805145, 4.711059, 7.605908], [1.808671, 4.711554, 15.564694], [4.684338, 4.069928, 8.442751], [4.684183, 4.068504, 16.393849], [0.591273, 0.157918, 1.970916], [0.576789, 0.204099, 9.94375], [0.582599, 0.211707, 17.900577], [2.216472, 3.14126, 2.01091], [2.251685, 3.100073, 9.94375], [2.258618, 3.087653, 17.90378], [1.156691, 1.768699, 4.467639], [1.157662, 1.772072, 12.420251], [1.174182, 1.756972, 20.391598], [4.013192, 1.122591, 3.631805], [4.036855, 1.130941, 11.583408], [4.069232, 1.15175, 19.496252], [1.785427, 4.702113, 4.355323], [1.805145, 4.711059, 12.281592], [1.833007, 4.717198, 20.2339], [4.671305, 4.079276, 3.473706], [4.684338, 4.069928, 11.44475], [4.683406, 4.071681, 19.390569], [5.263939, 5.632242, 5.962349], [5.265211, 5.637901, 13.92125], [3.589844, 2.749615, 5.966933], [3.590315, 2.741927, 13.92125], [3.63973, 2.688428, 21.887189], [-0.000198, 0.019113, -0.056864], [0.0, 0.0, 7.955], [0.003363, -0.006042, 15.911427], [2.921, 2.921, 7.955], [2.920399, 2.921106, 15.913423], [0.001029, 0.007811, 3.965261], [0.0, 0.0, 11.9325], [-0.004968, -0.019314, 19.893603], [2.913486, 2.92222, 3.987771], [2.921, 2.921, 11.9325], [2.940636, 2.925251, 19.884645], [2.928486, 5.600909, 1.987612], [2.927516, 5.596925, 9.94375], [2.929408, 5.598616, 17.897079], [5.790561, 2.779687, 2.000256], [5.776605, 2.747959, 9.94375], [5.765406, 2.721037, 17.885306], [2.914858, 0.244433, 5.965792], [2.914484, 0.245075, 13.92125], [0.073389, 3.106111, 5.970397], [0.065395, 3.094041, 13.92125], [0.058677, 3.041982, 21.84562], [1.075238, 1.874305, 23.419188], [1.153194, 1.770396, 31.908671], [1.155288, 1.767127, 40.371367], [4.092693, 1.18577, 24.518577], [4.074194, 1.150604, 33.005183], [4.079223, 1.154488, 41.47758], [4.042178, 1.026276, 0.323536], [1.923844, 4.848688, 23.589154], [1.767806, 4.691396, 31.908671], [1.766975, 4.689832, 40.371567], [4.67419, 4.116471, 24.581779], [4.688806, 4.071604, 33.005183], [4.685413, 4.073972, 41.475532], [4.786028, 4.017598, 0.439041], [0.691686, 0.296099, 26.100271], [0.687268, 0.267936, 34.573062], [0.688604, 0.263367, 43.043856], [2.230894, 3.175397, 26.106196], [2.233732, 3.188936, 34.573062], [2.227039, 3.187849, 43.032014], [1.160159, 1.770087, 28.779417], [1.153194, 1.770396, 37.237453], [1.140955, 1.772137, 45.698823], [4.091117, 1.172027, 27.659666], [4.074194, 1.150604, 36.140941], [4.069972, 1.140519, 44.618003], [1.765475, 4.69391, 28.771176], [1.767806, 4.691396, 37.237453], [1.759416, 4.677856, 45.718312], [4.687299, 4.081656, 27.682229], [4.688806, 4.071604, 36.140941], [4.679381, 4.073984, 44.608513], [5.232366, 5.682934, 21.871482], [5.154736, 5.580503, 30.33932], [5.154732, 5.574064, 38.805332], [5.18979, 5.562052, 47.302766], [3.608417, 2.654946, 30.340703], [3.608268, 2.653064, 38.805332], [3.593812, 2.67647, 47.240569], [0.020053, -0.024412, 23.988811], [0.0, 0.0, 32.456927], [0.001887, -0.001263, 40.924186], [2.921553, 2.955032, 24.017173], [2.921, 2.921, 32.456927], [2.920291, 2.920193, 40.920182], [2.930763, 2.883436, -0.075732], [0.001614, 0.005696, 28.222104], [0.0, 0.0, 36.689197], [0.005001, -0.004481, 45.162385], [2.920908, 2.927987, 28.224495], [2.921, 2.921, 36.689197], [2.907975, 2.911625, 45.141011], [3.007292, 5.596833, 26.085601], [3.003494, 5.582211, 34.573062], [3.008605, 5.579021, 43.039036], [5.745296, 2.658296, 26.116546], [5.759506, 2.661211, 34.573062], [5.754428, 2.658472, 43.044243], [2.90885, 0.250748, 21.875992], [2.836237, 0.260858, 30.340688], [2.838506, 0.259789, 38.805332], [2.8538, 0.23411, 47.286723], [0.081573, 3.181455, 30.338939], [0.082494, 3.180789, 38.805332], [0.080897, 3.183053, 47.284121]]}}, "run_times": ["r²SCAN relaxation of a strained layer in the DFT code, 4 runs (20 atoms): 64 to 85 s each on 16 vCPUs (AMD EPYC, Intel Xeon).", "r²SCAN bands and permittivity of a strained layer in the DFT code, 2 runs (20 atoms): 155 to 371 s each on 16 vCPUs (AMD EPYC, Intel Xeon).", "r²SCAN, HSE06, dielectric-dependent hybrid and spin–orbit levels of a strained layer in the DFT code, 2 runs (20 atoms): 278 to 380 s each on 16 vCPUs (AMD EPYC, Intel Xeon).", "r²SCAN relaxation of the superlattice (120 atoms): 398 s on 16 vCPUs (Intel Xeon)."]}